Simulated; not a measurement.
{"series": "Responses to fields and strains: AlN with n Be on cation sites and n O on anion sites, in a cell of 48 formula units, stress-free", "what_changes": "the number n", "about": "These values are gathered from the members' own records, and the series may have further members that aren't given here. A pair of members is compared in the methods that have both. The methods disagree on it if two put it in opposite orders, each by more than any stated margin, and it's otherwise too close to tell if one is within that margin. Signs are counted likewise. A percentage is null where the mean size is within the margin. Agreement between methods doesn't show that they're right.", "quantities": [{"quantity": "the wurtzite phase's static permittivity along c", "methods_and_checks": ["DFT, for one domain at 0 K, from structures that the learned potential PET-MAD proposed. Each functional has its own relaxations. Against measurements, the static permittivity of stress-free cells in r²SCAN+rVV10 had errors of −35 to +15% (9 values) in AlN and its alloys."], "members": [{"member": "n = 0 (Al48N48)", "r²SCAN+rVV10": 9.15, "r²SCAN": 9.17, "PBEsol": 9.79, "LDA": 9.53, "HSE06": 9.15}, {"member": "n = 1 (Al47BeN47O)", "r²SCAN+rVV10": 9.12, "r²SCAN": 9.14, "PBEsol": 9.78, "LDA": 9.52, "HSE06": 9.12}, {"member": "n = 2 (Al46Be2N46O2)", "r²SCAN+rVV10": 9.11, "r²SCAN": 9.12, "PBEsol": 9.77, "LDA": 9.52, "HSE06": 9.1}, {"member": "n = 4 (Al44Be4N44O4)", "r²SCAN+rVV10": 9.16, "r²SCAN": 9.13, "PBEsol": 9.9, "LDA": 9.73, "HSE06": 9.09}], "agreement": {"margin": 0.05, "all methods": {"on_each_member's_sign": {"agree": 4, "disagree": 0}, "on_each_pair's_order": {"agree": 0, "disagree": 1, "too_close_to_tell": 5}}, "r²SCAN against r²SCAN+rVV10": {"on_each_member's_sign": {"agree": 4, "disagree": 0}, "on_each_pair's_order": {"agree": 0, "disagree": 0, "too_close_to_tell": 6}, "mean_difference": 0.005, "mean_absolute_difference_as_percent_of_the_mean_size": 0.2, "mean_absolute_difference_in_changes_between_members_as_percent_of_their_mean_size": null}, "PBEsol against r²SCAN+rVV10": {"on_each_member's_sign": {"agree": 4, "disagree": 0}, "on_each_pair's_order": {"agree": 0, "disagree": 0, "too_close_to_tell": 6}, "mean_difference": 0.675, "mean_absolute_difference_as_percent_of_the_mean_size": 7.4, "mean_absolute_difference_in_changes_between_members_as_percent_of_their_mean_size": null}, "LDA against r²SCAN+rVV10": {"on_each_member's_sign": {"agree": 4, "disagree": 0}, "on_each_pair's_order": {"agree": 0, "disagree": 0, "too_close_to_tell": 6}, "mean_difference": 0.44, "mean_absolute_difference_as_percent_of_the_mean_size": 4.8, "mean_absolute_difference_in_changes_between_members_as_percent_of_their_mean_size": null}, "HSE06 against r²SCAN+rVV10": {"on_each_member's_sign": {"agree": 4, "disagree": 0}, "on_each_pair's_order": {"agree": 0, "disagree": 0, "too_close_to_tell": 6}, "mean_difference": -0.02, "mean_absolute_difference_as_percent_of_the_mean_size": 0.2, "mean_absolute_difference_in_changes_between_members_as_percent_of_their_mean_size": null}}}, {"quantity": "the wurtzite phase's e33, in C/m²", "methods_and_checks": ["DFT, for one domain at 0 K, from structures that the learned potential PET-MAD proposed. Each functional has its own relaxations. Against measurements, the constants e of stress-free cells in r²SCAN+rVV10 had errors of −13 to +24% (14 values) in AlN and its alloys."], "members": [{"member": "n = 0 (Al48N48)", "r²SCAN+rVV10": 1.51, "r²SCAN": 1.46, "PBEsol": 1.59, "LDA": 1.64, "HSE06": 1.53}, {"member": "n = 1 (Al47BeN47O)", "r²SCAN+rVV10": 1.52, "r²SCAN": 1.47, "PBEsol": 1.6, "LDA": 1.66, "HSE06": 1.54}, {"member": "n = 2 (Al46Be2N46O2)", "r²SCAN+rVV10": 1.53, "r²SCAN": 1.49, "PBEsol": 1.62, "LDA": 1.68, "HSE06": 1.55}, {"member": "n = 4 (Al44Be4N44O4)", "r²SCAN+rVV10": 1.6, "r²SCAN": 1.54, "PBEsol": 1.71, "LDA": 1.81, "HSE06": 1.61}], "agreement": {"margin": 0.015, "all methods": {"on_each_member's_sign": {"agree": 4, "disagree": 0}, "on_each_pair's_order": {"agree": 4, "disagree": 0, "too_close_to_tell": 2}}, "r²SCAN against r²SCAN+rVV10": {"on_each_member's_sign": {"agree": 4, "disagree": 0}, "on_each_pair's_order": {"agree": 4, "disagree": 0, "too_close_to_tell": 2}, "mean_difference": -0.05, "mean_absolute_difference_as_percent_of_the_mean_size": 3.2, "mean_absolute_difference_in_changes_between_members_as_percent_of_their_mean_size": 21.4}, "PBEsol against r²SCAN+rVV10": {"on_each_member's_sign": {"agree": 4, "disagree": 0}, "on_each_pair's_order": {"agree": 4, "disagree": 0, "too_close_to_tell": 2}, "mean_difference": 0.09, "mean_absolute_difference_as_percent_of_the_mean_size": 5.8, "mean_absolute_difference_in_changes_between_members_as_percent_of_their_mean_size": 35.7}, "LDA against r²SCAN+rVV10": {"on_each_member's_sign": {"agree": 4, "disagree": 0}, "on_each_pair's_order": {"agree": 4, "disagree": 0, "too_close_to_tell": 2}, "mean_difference": 0.157, "mean_absolute_difference_as_percent_of_the_mean_size": 10.2, "mean_absolute_difference_in_changes_between_members_as_percent_of_their_mean_size": 89.3}, "HSE06 against r²SCAN+rVV10": {"on_each_member's_sign": {"agree": 4, "disagree": 0}, "on_each_pair's_order": {"agree": 4, "disagree": 0, "too_close_to_tell": 2}, "mean_difference": 0.0175, "mean_absolute_difference_as_percent_of_the_mean_size": 1.1, "mean_absolute_difference_in_changes_between_members_as_percent_of_their_mean_size": 10.7}}}, {"quantity": "the wurtzite phase's d33 with its plane clamped, in pm/V", "methods_and_checks": ["DFT, for one domain at 0 K, from structures that the learned potential PET-MAD proposed. Each functional has its own relaxations. Against measurements, the constants d of stress-free cells in r²SCAN+rVV10 had errors of −22 to +28% (9 values) in AlN and its alloys."], "members": [{"member": "n = 0 (Al48N48)", "r²SCAN+rVV10": 3.92, "r²SCAN": 3.81, "PBEsol": 4.48, "LDA": 4.43, "HSE06": 4.02}, {"member": "n = 1 (Al47BeN47O)", "r²SCAN+rVV10": 3.98, "r²SCAN": 3.86, "PBEsol": 4.55, "LDA": 4.52, "HSE06": 4.07}, {"member": "n = 2 (Al46Be2N46O2)", "r²SCAN+rVV10": 4.04, "r²SCAN": 3.92, "PBEsol": 4.64, "LDA": 4.61, "HSE06": 4.14}, {"member": "n = 4 (Al44Be4N44O4)", "r²SCAN+rVV10": 4.28, "r²SCAN": 4.12, "PBEsol": 5.02, "LDA": 5.07, "HSE06": 4.34}], "agreement": {"margin": 0.05, "all methods": {"on_each_member's_sign": {"agree": 4, "disagree": 0}, "on_each_pair's_order": {"agree": 5, "disagree": 0, "too_close_to_tell": 1}}, "r²SCAN against r²SCAN+rVV10": {"on_each_member's_sign": {"agree": 4, "disagree": 0}, "on_each_pair's_order": {"agree": 5, "disagree": 0, "too_close_to_tell": 1}, "mean_difference": -0.128, "mean_absolute_difference_as_percent_of_the_mean_size": 3.1, "mean_absolute_difference_in_changes_between_members_as_percent_of_their_mean_size": 13.2}, "PBEsol against r²SCAN+rVV10": {"on_each_member's_sign": {"agree": 4, "disagree": 0}, "on_each_pair's_order": {"agree": 6, "disagree": 0}, "mean_difference": 0.617, "mean_absolute_difference_as_percent_of_the_mean_size": 15.2, "mean_absolute_difference_in_changes_between_members_as_percent_of_their_mean_size": 50.0}, "LDA against r²SCAN+rVV10": {"on_each_member's_sign": {"agree": 4, "disagree": 0}, "on_each_pair's_order": {"agree": 6, "disagree": 0}, "mean_difference": 0.602, "mean_absolute_difference_as_percent_of_the_mean_size": 14.9, "mean_absolute_difference_in_changes_between_members_as_percent_of_their_mean_size": 76.3}, "HSE06 against r²SCAN+rVV10": {"on_each_member's_sign": {"agree": 4, "disagree": 0}, "on_each_pair's_order": {"agree": 5, "disagree": 0, "too_close_to_tell": 1}, "mean_difference": 0.0875, "mean_absolute_difference_as_percent_of_the_mean_size": 2.2, "mean_absolute_difference_in_changes_between_members_as_percent_of_their_mean_size": 11.4}}}, {"quantity": "the wurtzite phase's thickness coupling kt², in %", "methods_and_checks": ["DFT, for one domain at 0 K, from structures that the learned potential PET-MAD proposed. Each functional has its own relaxations. Against measurements, the coupling of stress-free cells in r²SCAN+rVV10 had errors of −4 to +94% (7 values) in AlN and its alloys."], "members": [{"member": "n = 0 (Al48N48)", "r²SCAN+rVV10": 6.8, "r²SCAN": 6.4, "PBEsol": 7.6, "LDA": 7.9, "HSE06": 7.1}, {"member": "n = 1 (Al47BeN47O)", "r²SCAN+rVV10": 7.0, "r²SCAN": 6.6, "PBEsol": 7.8, "LDA": 8.2, "HSE06": 7.2}, {"member": "n = 2 (Al46Be2N46O2)", "r²SCAN+rVV10": 7.1, "r²SCAN": 6.7, "PBEsol": 8.0, "LDA": 8.4, "HSE06": 7.4}, {"member": "n = 4 (Al44Be4N44O4)", "r²SCAN+rVV10": 7.8, "r²SCAN": 7.3, "PBEsol": 8.9, "LDA": 9.6, "HSE06": 8.0}], "agreement": {"margin": 0.15, "all methods": {"on_each_member's_sign": {"agree": 4, "disagree": 0}, "on_each_pair's_order": {"agree": 4, "disagree": 0, "too_close_to_tell": 2}}, "r²SCAN against r²SCAN+rVV10": {"on_each_member's_sign": {"agree": 4, "disagree": 0}, "on_each_pair's_order": {"agree": 5, "disagree": 0, "too_close_to_tell": 1}, "mean_difference": -0.425, "mean_absolute_difference_as_percent_of_the_mean_size": 5.9, "mean_absolute_difference_in_changes_between_members_as_percent_of_their_mean_size": 9.7}, "PBEsol against r²SCAN+rVV10": {"on_each_member's_sign": {"agree": 4, "disagree": 0}, "on_each_pair's_order": {"agree": 5, "disagree": 0, "too_close_to_tell": 1}, "mean_difference": 0.9, "mean_absolute_difference_as_percent_of_the_mean_size": 12.5, "mean_absolute_difference_in_changes_between_members_as_percent_of_their_mean_size": 32.3}, "LDA against r²SCAN+rVV10": {"on_each_member's_sign": {"agree": 4, "disagree": 0}, "on_each_pair's_order": {"agree": 5, "disagree": 0, "too_close_to_tell": 1}, "mean_difference": 1.35, "mean_absolute_difference_as_percent_of_the_mean_size": 18.8, "mean_absolute_difference_in_changes_between_members_as_percent_of_their_mean_size": 71.0}, "HSE06 against r²SCAN+rVV10": {"on_each_member's_sign": {"agree": 4, "disagree": 0}, "on_each_pair's_order": {"agree": 4, "disagree": 0, "too_close_to_tell": 2}, "mean_difference": 0.25, "mean_absolute_difference_as_percent_of_the_mean_size": 3.5, "mean_absolute_difference_in_changes_between_members_as_percent_of_their_mean_size": 12.9}}}, {"quantity": "the wurtzite phase's C33, in GPa", "methods_and_checks": ["DFT, for one domain at 0 K, from structures that the learned potential PET-MAD proposed. Each functional has its own relaxations. Against measurements, the stiffness of stress-free cells in r²SCAN+rVV10 had errors of −16 to +14% (19 values) in AlN and its alloys."], "members": [{"member": "n = 0 (Al48N48)", "r²SCAN+rVV10": 384.0, "r²SCAN": 384.0, "PBEsol": 354.0, "LDA": 371.0, "HSE06": 381.0}, {"member": "n = 1 (Al47BeN47O)", "r²SCAN+rVV10": 382.0, "r²SCAN": 381.0, "PBEsol": 351.0, "LDA": 368.0, "HSE06": 378.0}, {"member": "n = 2 (Al46Be2N46O2)", "r²SCAN+rVV10": 380.0, "r²SCAN": 379.0, "PBEsol": 349.0, "LDA": 365.0, "HSE06": 376.0}, {"member": "n = 4 (Al44Be4N44O4)", "r²SCAN+rVV10": 373.0, "r²SCAN": 373.0, "PBEsol": 342.0, "LDA": 356.0, "HSE06": 370.0}], "agreement": {"margin": 1.5, "all methods": {"on_each_member's_sign": {"agree": 4, "disagree": 0}, "on_each_pair's_order": {"agree": 6, "disagree": 0}}, "r²SCAN against r²SCAN+rVV10": {"on_each_member's_sign": {"agree": 4, "disagree": 0}, "on_each_pair's_order": {"agree": 6, "disagree": 0}, "mean_difference": -0.5, "mean_absolute_difference_as_percent_of_the_mean_size": 0.1, "mean_absolute_difference_in_changes_between_members_as_percent_of_their_mean_size": 11.4}, "PBEsol against r²SCAN+rVV10": {"on_each_member's_sign": {"agree": 4, "disagree": 0}, "on_each_pair's_order": {"agree": 6, "disagree": 0}, "mean_difference": -30.8, "mean_absolute_difference_as_percent_of_the_mean_size": 8.1, "mean_absolute_difference_in_changes_between_members_as_percent_of_their_mean_size": 8.6}, "LDA against r²SCAN+rVV10": {"on_each_member's_sign": {"agree": 4, "disagree": 0}, "on_each_pair's_order": {"agree": 6, "disagree": 0}, "mean_difference": -14.8, "mean_absolute_difference_as_percent_of_the_mean_size": 3.9, "mean_absolute_difference_in_changes_between_members_as_percent_of_their_mean_size": 37.1}, "HSE06 against r²SCAN+rVV10": {"on_each_member's_sign": {"agree": 4, "disagree": 0}, "on_each_pair's_order": {"agree": 6, "disagree": 0}, "mean_difference": -3.5, "mean_absolute_difference_as_percent_of_the_mean_size": 0.9, "mean_absolute_difference_in_changes_between_members_as_percent_of_their_mean_size": 11.4}}}]}